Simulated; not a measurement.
{"material": "TaNi₂Ga on 4H-SiC(0001)", "family": "contacts to silicon carbide", "design": {"semiconductor": "4H-SiC", "face": "(0001)", "contact": "TaNi2Ga"}, "name": "TaNi₂Ga on 4H-SiC(0001)", "semiconductor": "4H-SiC", "semiconductor_face": "(0001)", "contact": "TaNi2Ga", "contact_structure": "relaxed from COD 1522471", "contact_space_group": "Fm-3m", "spin": "none, so any magnetic order is left out", "terminating_element": null, "segregated_element": null, "method": "Periodic cells of alternating semiconductor and contact, each with two interfaces and its own orientation of the contact, which takes the strain. The learned potential PET-MAD chose each cell's endings and arrangement. Our DFT code then relaxed all but the semiconductor's middle in r²SCAN (PAW, 480 eV). A barrier joins r²SCAN's Fermi level to the bulk's HSE06 band edges through the electrostatic potential in that middle, with spin–orbit coupling in the valence edge. It is the named face's, and the interface energy is the mean of that face's and the opposite one's. The interface energy is against the bulk semiconductor and the strained contact, whose strain energy is the learned potential's, at the chemical potentials given, which are in the middle of any range that is left free, and against the pure element for any added atoms. That with no reservoir has each cell at the potentials that favour it least, of those that the two crystals allow. A relaxation has settled once its forces are under 0.12 eV/Å and the next step promises under 0.03 eV, or once they are under 0.35 eV/Å and two steps have gained under 0.03 eV.", "check_against_measurements": {"summary": "This method failed its comparison with measurements on such contacts. Against 8 published barriers of cleanly laid or reacted contacts on bare 6H-SiC, it was 0.39 eV off (root mean square), and 0.18 eV too high on average. Seven more, on oxygen-covered 3C-SiC, were 0.71 eV too low. Over all 15, the difference between two contacts was 0.51 eV off, which is worse than the 0.41 eV of predicting none, and had the right sign in only 12 of 23 pairs that differ by 0.2 eV or more. Most compounds, and interface energies, are unchecked. The calculated gaps are 0.11 to 0.14 eV under the measured ones in Hara's thesis (Kyoto University). So these values are this method's, and aren't known to be a real contact's.", "properties": {}}, "notes": ["with one cell, the barrier is that of the arrangement found, and another search could give a different one", "on this polar face the barrier is rough, as the potential's slope in the semiconductor's middle is followed in a straight line to the face", "every interface is clean and at 0 K; the search lets the outer 3 to 4 Å of each crystal mix, which for a reactive metal can take up most or all of the contact, as that may be only 11 Å thick", "the search is short and can miss the lowest arrangement, and the barriers have no image lowering or band bending", "the k-mesh is shifted to leave out the zone's centre, so states at a band's very edge aren't sampled; a negative barrier means that the Fermi level lies in the band, and its size is rough", "VASP supplied the band edges' small steps from the k-mesh to the true extrema, and the spin–orbit shift", "the search could add or remove outer atoms, so the element that meets the contact needn't be the one that usually ends this face"], "electron_barrier_eV": 0.92, "hole_barrier_eV": 2.22, "hse06_band_gap_eV": 3.14, "interface_energy_J_per_m2": 1.6, "interface_energy_with_no_reservoir_J_per_m2": 2.27, "values_are": "means over the cells", "cells_without_a_result": 0, "barrier_standard_error_eV": 0.27, "barrier_standard_error_is": "from the 0.27 eV by which such a contact's cells usually scatter", "chemical_potentials_against_the_elements_eV": {"Si": -0.36, "C": -0.36, "Ta": -0.49, "Ni": -0.25, "Ga": -0.49}, "cells": [{"contact_face": "(111)", "contact_strains_percent": [-2.8, -2.8], "area_angstrom2": 57.4, "formula": "C63Ga16Ni32Si71Ta12", "electron_barrier_eV": 0.92, "hole_barrier_eV": 2.22, "interface_energy_J_per_m2": 1.6, "rough_electron_barrier_at_the_opposite_face_eV": 1.29, "k_mesh": [4, 4, 1], "largest_force_eV_per_angstrom": 0.055, "relaxation_settled": true, "thickest_mixed_layer_angstrom": 0.5, "contact_atoms": 60, "contact_atoms_over_3.6_angstrom_from_the_semiconductors": 36, "structure_from_the_learned_potential": {"lattice_angstrom": [[-1.538, 7.991, 0.0], [-6.152, -5.327, 0.0], [2.962, -0.758, 38.393]], "species": ["Ta", "Ta", "Ta", "Ta", "Ni", "Ni", "Ga", "Ga", "Ga", "Ga", "Ni", "Ni", "Ni", "Ni", "Ni", "Ni", "Ni", "Si", "Si", "Si", "Si", "Si", "Si", "Si", "C", "C", "C", "C", "C", "C", "C", "Si", "Si", "Si", "Si", "Si", "Si", "Si", "C", "C", "C", "C", "C", "C", "C", "Si", "Si", "Si", "Si", "Si", "Si", "Si", "C", "C", "C", "C", "C", "C", "C", "Si", "Si", "Si", "Si", "Si", "Si", "Si", "C", "C", "C", "C", "C", "C", "C", "Si", "Si", "Si", "Si", "Si", "Si", "Si", "C", "C", "C", "C", "C", "C", "C", "Si", "Si", "Si", "Si", "Si", "Si", "Si", "C", "C", "C", "C", "C", "C", "C", "Si", "Si", "Si", "Si", "Si", "Si", "Si", "C", "C", "C", "C", "C", "C", "C", "Si", "Si", "Si", "Si", "Si", "Si", "Si", "C", "C", "C", "C", "C", "C", "C", "Si", "Si", "Si", "Si", "Si", "Si", "Si", "C", "C", "C", "C", "C", "C", "C", "Si", "Si", "Si", "Si", "Si", "Si", "Si", "Ni", "Ni", "Ni", "Ni", "Si", "Ni", "Ni", "Ni", "Ga", "Ga", "Ga", "Ga", "Ta", "Ta", "Ta", "Ta", "Ni", "Ni", "Ni", "Ni", "Ga", "Ga", "Ga", "Ga", "Ni", "Ni", "Ni", "Ni", "Ta", "Ta", "Ta", "Ta", "Ni", "Ni", "Ni", "Ni", "Ga", "Ga", "Ga", "Ga", "Ni", "Ni", "Ni", "Ni"], "cartesian_positions_angstrom": [[-3.802, -3.014, -16.416], [-4.364, 0.646, -16.51], [-1.3, 3.29, -16.199], [-0.911, -0.433, -16.312], [-6.031, 2.551, -16.106], [-2.988, 5.162, -15.501], [-6.736, 0.404, -15.006], [-3.812, 2.878, -14.939], [-5.859, -3.798, -14.843], [-3.171, -1.02, -14.661], [-2.074, 1.246, -14.576], [-5.412, -1.555, -14.062], [-4.858, 4.633, -13.622], [-4.416, 0.834, -13.625], [-1.755, 4.092, -13.566], [-2.626, 6.897, -13.56], [-6.339, 2.358, -13.607], [-6.222, 0.03, -12.454], [-2.656, 0.244, -12.341], [-4.581, 2.723, -12.31], [-3.162, 5.199, -12.242], [-4.964, -2.88, -12.241], [-1.352, 2.438, -12.196], [-0.124, 0.274, -12.109], [-6.169, 0.008, -10.498], [-3.038, 0.001, -10.452], [-4.598, 2.665, -10.416], [-3.097, 5.315, -10.375], [-4.642, -2.685, -10.382], [-1.523, 2.661, -10.326], [-0.01, 0.007, -10.285], [-4.611, -0.879, -9.858], [-1.533, 4.443, -9.782], [-6.146, 1.766, -9.791], [-3.065, 1.769, -9.765], [-4.631, 4.432, -9.758], [-1.548, -0.899, -9.739], [-6.158, -3.547, -9.664], [-4.614, -0.882, -7.934], [-1.532, 4.447, -7.892], [-6.145, 1.765, -7.894], [-3.078, 1.771, -7.881], [-4.62, 4.432, -7.878], [-1.548, -0.894, -7.864], [-6.15, -3.551, -7.814], [-4.612, 0.88, -7.253], [-3.072, 3.552, -7.248], [-3.088, -1.778, -7.249], [-1.537, 6.215, -7.243], [-6.146, -1.763, -7.241], [-1.546, 0.884, -7.222], [-6.148, 3.539, -7.227], [-1.541, 0.886, -5.339], [-3.073, 3.552, -5.355], [-6.148, -1.769, -5.35], [-1.538, 6.217, -5.352], [-3.083, -1.777, -5.356], [-4.613, 0.884, -5.357], [-6.148, 3.544, -5.342], [-6.15, -3.551, -4.724], [-1.537, 4.441, -4.724], [-4.614, -0.887, -4.72], [-6.15, 1.771, -4.721], [-1.542, -0.891, -4.723], [-3.078, 1.776, -4.723], [-4.612, 4.438, -4.724], [-6.152, -3.552, -2.836], [-1.538, 4.44, -2.836], [-4.614, -0.888, -2.836], [-6.152, 1.776, -2.836], [-1.538, -0.888, -2.836], [-3.076, 1.776, -2.836], [-4.614, 4.44, -2.836], [-4.614, -2.664, -2.205], [-6.152, 0.0, -2.205], [-3.076, 0.0, -2.205], [-4.614, 2.664, -2.205], [0.0, 0.0, -2.205], [-1.538, 2.664, -2.205], [-3.076, 5.327, -2.205], [-4.614, -2.664, -0.312], [-6.152, 0.0, -0.312], [-3.076, 0.0, -0.312], [-4.614, 2.664, -0.312], [0.0, 0.0, -0.312], [-1.538, 2.664, -0.312], [-3.076, 5.327, -0.312], [-6.152, -3.552, 0.312], [-1.538, 4.44, 0.312], [-4.614, -0.888, 0.312], [-6.152, 1.776, 0.312], [-1.538, -0.888, 0.312], [-3.076, 1.776, 0.312], [-4.614, 4.44, 0.312], [-6.152, -3.552, 2.199], [-1.538, 4.44, 2.199], [-4.614, -0.888, 2.199], [-6.152, 1.776, 2.199], [-1.538, -0.888, 2.199], [-3.076, 1.776, 2.199], [-4.614, 4.44, 2.199], [-1.538, 0.888, 2.83], [-3.076, 3.552, 2.83], [-6.152, -1.776, 2.83], [-1.538, 6.215, 2.83], [-3.076, -1.776, 2.83], [-4.614, 0.888, 2.83], [-6.152, 3.552, 2.83], [-1.538, 0.884, 4.727], [-3.07, 3.555, 4.727], [-6.156, -1.776, 4.732], [-1.537, 6.217, 4.73], [-3.075, -1.768, 4.732], [-4.617, 0.893, 4.727], [-6.147, 3.55, 4.732], [-6.151, -3.56, 5.34], [-1.539, 4.447, 5.357], [-4.622, -0.882, 5.34], [-6.156, 1.773, 5.357], [-1.531, -0.888, 5.356], [-3.076, 1.777, 5.339], [-4.605, 4.446, 5.34], [-3.075, 1.777, 7.228], [-4.599, 4.452, 7.233], [-4.63, -0.882, 7.232], [-6.147, -3.569, 7.233], [-1.522, -0.886, 7.265], [-1.544, 4.453, 7.266], [-6.157, 1.765, 7.266], [-4.613, -2.663, 7.812], [-1.525, 2.668, 7.835], [-4.622, 2.674, 7.837], [-3.077, -0.011, 7.834], [-7.675, 2.66, 7.914], [-6.161, -0.008, 7.913], [-3.079, 5.343, 7.914], [-4.615, -2.663, 9.68], [-4.619, 2.684, 9.718], [-1.521, 2.659, 9.714], [-3.088, -0.01, 9.714], [-7.667, 2.658, 9.875], [-3.086, 5.354, 9.872], [-6.171, -0.015, 9.862], [-3.076, 1.778, 10.188], [-4.661, 4.435, 10.367], [-6.136, -3.508, 10.364], [-4.581, -0.921, 10.352], [-6.054, 1.753, 10.514], [-1.569, -0.789, 10.517], [-1.611, 4.365, 10.509], [-4.631, -2.651, 11.962], [-6.127, -0.629, 12.025], [-7.096, 3.018, 12.076], [-3.68, 5.659, 12.081], [-3.072, 1.775, 12.409], [-2.196, 3.894, 12.915], [-5.329, 1.472, 12.975], [-1.677, -0.025, 12.928], [-1.545, 6.231, 13.131], [-4.678, 3.715, 13.148], [-3.928, -0.584, 13.158], [-0.609, 2.18, 13.167], [-6.892, 3.052, 14.674], [-6.211, -0.877, 14.582], [-3.782, 5.794, 14.681], [-3.069, 1.815, 14.849], [-1.511, 6.199, 15.725], [-4.628, 3.629, 15.723], [-0.694, 2.216, 15.739], [-3.864, -0.489, 15.706], [-2.331, 3.968, 16.593], [-5.328, 1.367, 16.535], [-1.537, -0.008, 16.409], [-4.576, -2.675, 16.515], [-2.983, 1.69, 17.443], [-6.142, -0.889, 17.024], [-3.802, 5.84, 17.335], [-6.983, 3.09, 17.285], [-4.01, -0.52, 18.362], [-0.63, 2.36, 18.362], [-4.656, 3.575, 18.356], [-1.389, 6.11, 18.276], [-2.3, 3.98, 19.433], [-5.35, 1.344, 19.532], [-1.508, -0.042, 18.913], [-4.605, -2.659, 19.705], [-2.977, 1.691, 19.925], [-6.135, -0.877, 20.328], [-3.836, 5.838, 20.022], [-6.986, 3.128, 20.041], [-3.83, -0.408, 20.977], [-0.797, 2.278, 21.012], [-4.553, 3.5, 20.873], [-1.551, 6.238, 20.738]]}, "structure_relaxed_in_r2scan": {"lattice_angstrom": [[-1.538, 7.991, 0.0], [-6.152, -5.327, 0.0], [2.985, -0.744, 38.266]], "species": ["Ta", "Ta", "Ta", "Ta", "Ni", "Ni", "Ga", "Ga", "Ga", "Ga", "Ni", "Ni", "Ni", "Ni", "Ni", "Ni", "Ni", "Si", "Si", "Si", "Si", "Si", "Si", "Si", "C", "C", "C", "C", "C", "C", "C", "Si", "Si", "Si", "Si", "Si", "Si", "Si", "C", "C", "C", "C", "C", "C", "C", "Si", "Si", "Si", "Si", "Si", "Si", "Si", "C", "C", "C", "C", "C", "C", "C", "Si", "Si", "Si", "Si", "Si", "Si", "Si", "C", "C", "C", "C", "C", "C", "C", "Si", "Si", "Si", "Si", "Si", "Si", "Si", "C", "C", "C", "C", "C", "C", "C", "Si", "Si", "Si", "Si", "Si", "Si", "Si", "C", "C", "C", "C", "C", "C", "C", "Si", "Si", "Si", "Si", "Si", "Si", "Si", "C", "C", "C", "C", "C", "C", "C", "Si", "Si", "Si", "Si", "Si", "Si", "Si", "C", "C", "C", "C", "C", "C", "C", "Si", "Si", "Si", "Si", "Si", "Si", "Si", "C", "C", "C", "C", "C", "C", "C", "Si", "Si", "Si", "Si", "Si", "Si", "Si", "Ni", "Ni", "Ni", "Ni", "Si", "Ni", "Ni", "Ni", "Ga", "Ga", "Ga", "Ga", "Ta", "Ta", "Ta", "Ta", "Ni", "Ni", "Ni", "Ni", "Ga", "Ga", "Ga", "Ga", "Ni", "Ni", "Ni", "Ni", "Ta", "Ta", "Ta", "Ta", "Ni", "Ni", "Ni", "Ni", "Ga", "Ga", "Ga", "Ga", "Ni", "Ni", "Ni", "Ni"], "cartesian_positions_angstrom": [[-3.771, -3.072, -16.403], [-4.397, 0.689, -16.473], [-1.309, 3.26, -16.191], [-0.866, -0.453, -16.266], [-6.025, 2.543, -15.988], [-3.0, 5.17, -15.422], [-6.753, 0.342, -15.025], [-3.772, 2.894, -14.902], [-5.829, -3.787, -14.788], [-3.17, -1.014, -14.717], [-2.036, 1.258, -14.544], [-5.39, -1.544, -14.036], [-4.882, 4.612, -13.615], [-4.39, 0.846, -13.622], [-1.702, 4.058, -13.544], [-2.68, 6.948, -13.552], [-6.378, 2.25, -13.566], [-6.216, 0.025, -12.447], [-2.669, 0.225, -12.331], [-4.653, 2.73, -12.301], [-3.131, 5.189, -12.269], [-4.931, -2.833, -12.22], [-1.336, 2.424, -12.18], [-0.128, 0.267, -12.098], [-6.165, 0.013, -10.495], [-3.037, 0.007, -10.438], [-4.607, 2.671, -10.411], [-3.091, 5.314, -10.383], [-4.644, -2.677, -10.362], [-1.517, 2.654, -10.313], [-0.009, 0.017, -10.271], [-4.613, -0.871, -9.851], [-1.532, 4.444, -9.792], [-6.149, 1.77, -9.791], [-3.068, 1.774, -9.767], [-4.624, 4.439, -9.765], [-1.545, -0.902, -9.747], [-6.157, -3.545, -9.655], [-4.611, -0.877, -7.921], [-1.531, 4.445, -7.889], [-6.146, 1.769, -7.887], [-3.08, 1.772, -7.876], [-4.617, 4.435, -7.875], [-1.546, -0.895, -7.862], [-6.15, -3.549, -7.805], [-4.614, 0.885, -7.25], [-3.071, 3.553, -7.253], [-3.086, -1.777, -7.252], [-1.536, 6.213, -7.249], [-6.144, -1.759, -7.243], [-1.547, 0.883, -7.227], [-6.145, 3.543, -7.232], [-1.543, 0.888, -5.338], [-3.074, 3.552, -5.353], [-6.148, -1.767, -5.346], [-1.54, 6.216, -5.351], [-3.082, -1.779, -5.352], [-4.616, 0.884, -5.35], [-6.15, 3.544, -5.341], [-6.151, -3.55, -4.728], [-1.538, 4.441, -4.727], [-4.612, -0.887, -4.723], [-6.153, 1.772, -4.724], [-1.542, -0.889, -4.727], [-3.08, 1.776, -4.726], [-4.614, 4.437, -4.727], [-6.152, -3.552, -2.836], [-1.538, 4.44, -2.836], [-4.614, -0.888, -2.836], [-6.152, 1.776, -2.836], [-1.538, -0.888, -2.836], [-3.076, 1.776, -2.836], [-4.614, 4.44, -2.836], [-4.614, -2.664, -2.205], [-6.152, 0.0, -2.205], [-3.076, 0.0, -2.205], [-4.614, 2.664, -2.205], [0.0, 0.0, -2.205], [-1.538, 2.664, -2.205], [-3.076, 5.327, -2.205], [-4.614, -2.664, -0.312], [-6.152, 0.0, -0.312], [-3.076, 0.0, -0.312], [-4.614, 2.664, -0.312], [0.0, 0.0, -0.312], [-1.538, 2.664, -0.312], [-3.076, 5.327, -0.312], [-6.152, -3.552, 0.312], [-1.538, 4.44, 0.312], [-4.614, -0.888, 0.312], [-6.152, 1.776, 0.312], [-1.538, -0.888, 0.312], [-3.076, 1.776, 0.312], [-4.614, 4.44, 0.312], [-6.152, -3.552, 2.199], [-1.538, 4.44, 2.199], [-4.614, -0.888, 2.199], [-6.152, 1.776, 2.199], [-1.538, -0.888, 2.199], [-3.076, 1.776, 2.199], [-4.614, 4.44, 2.199], [-1.538, 0.888, 2.83], [-3.076, 3.552, 2.83], [-6.152, -1.776, 2.83], [-1.538, 6.215, 2.83], [-3.076, -1.776, 2.83], [-4.614, 0.888, 2.83], [-6.152, 3.552, 2.83], [-1.538, 0.885, 4.723], [-3.074, 3.553, 4.722], [-6.157, -1.78, 4.728], [-1.538, 6.213, 4.727], [-3.074, -1.77, 4.728], [-4.617, 0.889, 4.723], [-6.147, 3.548, 4.728], [-6.151, -3.562, 5.343], [-1.542, 4.442, 5.356], [-4.622, -0.885, 5.341], [-6.155, 1.77, 5.356], [-1.531, -0.887, 5.356], [-3.076, 1.776, 5.337], [-4.607, 4.445, 5.342], [-3.077, 1.775, 7.217], [-4.601, 4.452, 7.228], [-4.63, -0.884, 7.226], [-6.148, -3.568, 7.229], [-1.524, -0.886, 7.257], [-1.547, 4.449, 7.257], [-6.153, 1.762, 7.257], [-4.614, -2.665, 7.812], [-1.529, 2.664, 7.838], [-4.619, 2.673, 7.84], [-3.08, -0.01, 7.836], [-7.671, 2.656, 7.913], [-6.164, -0.013, 7.914], [-3.079, 5.344, 7.915], [-4.614, -2.666, 9.681], [-4.611, 2.684, 9.712], [-1.522, 2.65, 9.708], [-3.092, -0.009, 9.706], [-7.666, 2.649, 9.848], [-3.079, 5.354, 9.854], [-6.174, -0.015, 9.845], [-3.076, 1.774, 10.213], [-4.648, 4.438, 10.359], [-6.138, -3.525, 10.35], [-4.593, -0.916, 10.341], [-6.043, 1.749, 10.521], [-1.571, -0.784, 10.523], [-1.615, 4.357, 10.521], [-4.623, -2.663, 11.936], [-6.111, -0.654, 12.049], [-7.103, 3.027, 12.076], [-3.685, 5.649, 12.098], [-3.078, 1.773, 12.423], [-2.194, 3.898, 12.88], [-5.343, 1.475, 12.908], [-1.656, -0.027, 12.874], [-1.538, 6.223, 13.158], [-4.669, 3.708, 13.183], [-3.914, -0.582, 13.156], [-0.607, 2.192, 13.174], [-6.908, 3.052, 14.642], [-6.191, -0.873, 14.59], [-3.78, 5.803, 14.681], [-3.054, 1.784, 14.855], [-1.506, 6.211, 15.698], [-4.634, 3.598, 15.696], [-0.703, 2.211, 15.695], [-3.861, -0.489, 15.65], [-2.319, 3.997, 16.517], [-5.316, 1.362, 16.534], [-1.546, 0.003, 16.493], [-4.571, -2.658, 16.483], [-2.994, 1.807, 17.461], [-6.133, -0.874, 17.063], [-3.804, 5.815, 17.383], [-6.93, 3.117, 17.246], [-3.927, -0.466, 18.285], [-0.642, 2.306, 18.284], [-4.645, 3.588, 18.292], [-1.426, 6.192, 18.231], [-2.266, 4.006, 19.211], [-5.346, 1.356, 19.402], [-1.517, -0.001, 19.035], [-4.589, -2.631, 19.529], [-2.984, 1.771, 19.918], [-6.106, -0.856, 20.208], [-3.816, 5.814, 20.016], [-6.939, 3.153, 20.036], [-3.779, -0.39, 20.827], [-0.762, 2.296, 20.909], [-4.537, 3.518, 20.793], [-1.52, 6.261, 20.708]]}}], "notes_on_the_results": {"notes": ["the search could add or remove atoms at the chemical potentials given, as if from a reservoir, and the interface energy includes what that gained; had the two crystals been their only source, with pure elements left over, the same cells would give 2.27 J/m², or less if those elements reacted in turn"]}, "run_times": ["structure search with the learned potential PET-MAD (194 atoms): 1,407 s on 16 vCPUs (AMD EPYC).", "r²SCAN relaxation in our DFT code (194 atoms): 257 s on 16 vCPUs (AMD EPYC).", "r²SCAN single point in our DFT code (194 atoms): 1,244 s on 16 vCPUs (AMD EPYC)."]}